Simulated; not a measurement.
{"formula": "CaMnP2O7", "space_group": "P-1", "property": "band gap", "method": {"name": "HSE06, without phonons or spin–orbit coupling", "program": "dft", "known_error": "We have no test on such salts of divalent manganese, and in our tests on ten ionic halides without moments, to which it gave 4 to 6 eV, HSE06 was 1.1 to 2.6 eV narrower than the measured band gap."}, "notes": ["Whether the gap is direct is judged in the zone of the magnetic cell, which is twice as large as the crystal's primitive cell and folds its bands.", "Excitations within a partly filled d shell can absorb light far below this gap.", "The remaining notes are on the crystal's structure and ground state.", "r²SCAN+U can choose the wrong magnetic order, or give one to a crystal that really has none."], "structure": {"cell": {"a": 6.548, "b": 6.643, "c": 6.606, "alpha": 65.95, "beta": 83.13, "gamma": 87.22}, "sites": [["Ca", "2i", 0.1298, 0.3143, 0.2358], ["Mn", "2i", 0.3498, 0.7331, 0.3951], ["P", "2i", 0.1458, 0.2406, 0.7357], ["P", "2i", 0.3675, 0.8184, 0.8639], ["O", "2i", 0.02, 0.8086, 0.3823], ["O", "2i", 0.0672, 0.3574, 0.8821], ["O", "2i", 0.2364, 0.0162, 0.9017], ["O", "2i", 0.2539, 0.759, 0.7095], ["O", "2i", 0.3219, 0.3612, 0.5554], ["O", "2i", 0.3674, 0.644, 0.1005], ["O", "2i", 0.4192, 0.0859, 0.2425]], "relaxed_in": "r²SCAN+U (U = 1.7 eV on Mn)", "starting_structure": "a measured one from the Crystallography Open Database"}, "values": {"band_gap_eV": 5.8, "gap_type": "direct", "least_direct_gap_eV": 5.8, "sizes_of_the_largest_moments_within_atomic_spheres_μB": {"Mn": 4.31}}, "ground_state": {"method": "r²SCAN+U", "program": "dft", "energy_above_hull_meV_per_atom": 0, "band_gap_eV": 4.76, "magnetic_order": "antiferromagnetic"}, "run_times": {"this_property": ["HSE06 single point with band energies (44 atoms, 12 k-points, bands at 1 k-point, spin-polarised): 11 min on 16 vCPUs (AMD EPYC)."]}}